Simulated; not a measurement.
{"formula": "LaAuSn", "space_group": "P6_3mc", "property": "surface energy and work function", "of": {"face": "(0 0 0 1)", "terminations": ["half a plane of La, with Au at 1.64 Å beneath it as cut", "half a plane of La, with Sn at 1.81 Å beneath it as cut"]}, "method": {"name": "r²SCAN on a slab", "program": "dft", "known_error": "In our r²SCAN tests, work functions were 0.2 eV too low on average and up to 0.7 (37 faces of 16 crystals), and five elements' mean surface energies within 21% of measurement; compounds' are untested."}, "notes": ["The surface stress is rough: in our test on one face of a metal, it went from 0.8 to 1.9 N/m with the mesh and the thickness.", "The cut leaves half of one plane on each side, and a face that ends in a whole plane can have very different values.", "The cut breaks 15.3 La–Au (3.20 to 3.64 Å), 15.3 La–Sn (3.29 to 3.53 Å), 5.1 Au–Sn (3.46 Å) and 5.1 La–La (4.04 Å) bonds per nm², for the two new faces together.", "The slab's two sides differ, so its energy and stress are their means, and any pair of numbers is in the order of the terminations.", "The slab is bare and stoichiometric. A learned potential (PET-OMat) chose its cut and starting positions, from which r²SCAN relaxed it, with its middle held. A reconstruction may have been missed, and no other thickness was tried.", "The values leave out spin–orbit coupling."], "caution": "The crystal's structure or ground state is in some doubt; see the notes after the results.", "values": {"mean_surface_energy_J_per_m2": 1.13, "work_function_eV": [1.95, 2.26], "mean_tensile_surface_stress_averaged_over_directions_N_per_m": 0.8, "outer_atoms_move_out_from_slab_middle_A": [{"La": -0.31}, {"La": -0.31}]}, "structure": {"cell": {"a": 4.759, "c": 8.074}, "sites": [["La", "2a", 0, 0, 0], ["Au", "2b", "1/3", "2/3", 0.2037], ["Sn", "2b", "1/3", "2/3", 0.7754]], "relaxed_in": "r²SCAN", "starting_structure": "a calculated one from the Materials Project", "slab": {"atoms": 24, "thickness_A": 16.1, "surface_cell": {"a": 4.76, "b": 8.24, "gamma": 90.0}}}, "ground_state": {"method": "r²SCAN", "program": "dft", "energy_above_hull_meV_per_atom": 0, "magnetic_order": "none"}, "notes_on_the_results": {"notes": ["Another cut of this face gives 1.25 J/m², as the mean of its two sides.", "The remaining notes are on the crystal's structure and ground state.", "The ground state's bands, in r²SCAN, touch or overlap only slightly, and that functional can close a real gap.", "Spin–orbit coupling takes the ground state's density of states at the Fermi level from 0.11 to 0.08 per eV per atom."]}, "run_times": {"this_property": ["The learned potential PET-OMat, first guess at the structure, which DFT may not use (6 atoms): 8 s on 4 vCPUs (AMD EPYC).", "The learned potential PET-OMat, screening and relaxations of candidate slabs, 3 runs (at most 112 atoms): from 26 s (1 face) to 3.2 min (12 faces) on 16 vCPUs (AMD EPYC), summing to 4.4 min.", "r²SCAN relaxation in a fixed cell, 6 runs (cell with vacuum): from 41 s (12 atoms, 64 k-points, 6 steps) to 15 min (60 atoms, 16 k-points, 6 steps) on 16 vCPUs (Intel Xeon), summing to 29 min.", "r²SCAN single point, 7 runs: from 33 s (12 atoms, 756 k-points) to 10 min (60 atoms, 30 k-points, cell with vacuum) on 16 vCPUs, summing to 17 min.", "r²SCAN single point, 4 runs: from 33 s (6 atoms, 1,296 k-points) to 4.3 min (6 atoms, 1,380 k-points) on 4 vCPUs (Intel Xeon), summing to 8.2 min.", "Together these used 14 vCPU-hours.", "These runs were for 6 cuts of its faces together."]}}